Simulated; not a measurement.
{"formula": "Pb5Zr4TiO15", "space_group": "Cm", "property": "surface energy and band edges", "of": {"face": "(1 1 1)", "terminations": ["O, with Zr at 0.15 Å, Pb at 0.28 Å and 2 O at 0.44 Å beneath it as cut", "PbO2, with Zr at 0.25 Å beneath it as cut"]}, "method": {"name": "r²SCAN on a slab", "program": "dft"}, "notes": ["The slab's two sides differ, so its energy and stress are their means, and any pair of numbers is in the order of the terminations.", "The slab is bare and stoichiometric. A learned potential (PET-OMat) chose its cut.", "The values leave out spin–orbit coupling.", "The remaining notes are on the crystal's structure and ground state.", "In a wide-gap oxide of Ti, V, Nb, Ta, Mo or W, the gap in r²SCAN is typically 0 to 15% below the measured edge of absorption, by our tests.", "With spin–orbit coupling a gap in r²SCAN is usually too narrow, so it needn't be nearer the real one than the gap without."], "caution": "Some of these results are doubtful; see the notes after them.", "values": {"mean_surface_energy_J_per_m2": null, "ionisation_energy_eV": null, "electron_affinity_eV": null}, "structure": {"cell": {"a": 5.959, "b": 5.865, "c": 20.567, "beta": 90.74}, "sites": [["Pb", "2a", 0, 0, 0], ["Pb", "2a", 0.0004, 0, 0.204], ["Pb", "2a", -0.0019, 0, 0.7963], ["Pb", "2a", -0.0017, 0, 0.408], ["Pb", "2a", 0.9945, 0, 0.5936], ["Zr", "2a", 0.4425, 0, 0.704], ["Zr", "2a", 0.4457, 0, 0.315], ["Zr", "2a", 0.4443, 0, 0.9077], ["Zr", "2a", 0.4455, 0, 0.1115], ["Ti", "2a", 0.468, 0, 0.5099], ["O", "2a", 0.3956, 0, 0.6049], ["O", "2a", 0.4003, 0, 0.0126], ["O", "2a", 0.4, 0, 0.421], ["O", "2a", 0.3993, 0, 0.8088], ["O", "2a", 0.402, 0, 0.2165], ["O", "4b", 0.1554, 0.2525, 0.5147], ["O", "4b", 0.1613, 0.2368, 0.7122], ["O", "4b", 0.1637, 0.2364, 0.1196], ["O", "4b", 0.1655, 0.2375, 0.3231], ["O", "4b", 0.1624, 0.2363, 0.9157]], "relaxed_in": "r²SCAN", "starting_structure": "a calculated one from the Materials Project", "slab": {"atoms": 125, "thickness_A": 20.4, "surface_cell": {"a": 4.18, "b": 21.03, "gamma": 89.3}}}, "ground_state": {"method": "r²SCAN", "program": "dft", "energy_above_hull_meV_per_atom": 34, "magnetic_order": "none"}, "notes_on_the_results": {"notes": ["As cut, the slab has an electric field inside, from a polar cut or from charge that passes between its sides, and it wasn't relaxed. Another termination of this face needn't have one. Such a field tilts a slab's levels, and makes its energy depend on its thickness. So its figures are unreliable, and none is given as a value.", "The cut breaks 5.7 Pb–O (2.40 to 2.45 Å), 5.7 Zr–O (2.03 to 2.19 Å) and 1.1 Ti–O (2.38 Å) bonds per nm², besides 13.7 Pb–O (2.80 to 3.06 Å) contacts, for the two new faces together."], "on_the_method": {"known_error": "None applies, since it gives no value."}}, "run_times": {"this_property": ["The learned potential PET-OMat, first guess at the structure, which DFT may not use (25 atoms): 12 s on 4 vCPUs (Intel Xeon).", "The learned potential PET-OMat, screening and relaxations of candidate slabs, 6 runs (at most 128 atoms): from 95 s (1 face) to 7.2 min (14 faces) on 16 vCPUs, summing to 18 min.", "r²SCAN single point, 29 runs: from 18 s (50 atoms, 32 k-points) to 11 min (125 atoms, 39 k-points, cell with vacuum) on 16 vCPUs (AMD EPYC), summing to 2.0 h.", "r²SCAN single point, 3 runs (25 atoms): from 27 s (50 k-points) to 37 s (35 k-points) on 4 vCPUs (AMD EPYC), summing to 1.7 min.", "r²SCAN single point, 3 runs (25 atoms, 30 k-points): 18 to 27 s each on 4 vCPUs, summing to 66 s.", "r²SCAN single point with band energies (25 atoms, 25 k-points, bands at 1 k-point): 18 s on 4 vCPUs (AMD EPYC).", "HSE06 single point with band energies (25 atoms, 25 k-points, bands at 4 k-points): 48 s on 16 vCPUs (AMD EPYC).", "Together these used 37 vCPU-hours.", "These runs were for 12 cuts of its faces together."]}}